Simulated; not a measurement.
{"series": "Light impurities in ordered Ta₄N₃, between the sites", "what_changes": "the guest", "about": "These values are gathered from the members' own records, and the series may have further members that aren't given here. A pair of members is compared in the methods that have both. The methods disagree on it if two put it in opposite orders, each by more than any stated margin, and it's otherwise too close to tell if one is within that margin. Signs are counted likewise. A percentage is null where the mean size is within the margin. Agreement between methods doesn't show that they're right.", "quantities": [{"quantity": "the static solution energy from the guest's element, in eV", "methods_and_checks": ["Calculated in VASP, in an ideal crystal, at r²SCAN's structures, which began from learned potentials' searches. The other methods are single points. We found no sound measurement for this sort of guest and host, so these values are unchecked."], "members": [{"member": "H", "note": "The guest's element is taken as H₂ gas.", "r²SCAN": 0.0, "r²SCAN+rVV10": -0.06, "PBEsol": -0.44, "RPBE": 0.06}, {"member": "B", "note": "The guest's element is taken as α-rhombohedral B.", "r²SCAN": -0.64, "r²SCAN+rVV10": -0.66, "PBEsol": -0.77, "RPBE": -0.67}, {"member": "C", "note": "The guest's element is taken as diamond, which is not its standard state.", "r²SCAN": -0.4, "r²SCAN+rVV10": -0.42, "PBEsol": -0.49, "RPBE": -0.38}, {"member": "F", "note": "The guest's element is taken as F₂ gas.", "r²SCAN": 0.04, "r²SCAN+rVV10": -0.06, "PBEsol": 0.04, "RPBE": 0.52}, {"member": "Cl", "note": "The guest's element is taken as Cl₂ gas.", "r²SCAN": 3.93, "r²SCAN+rVV10": 3.76, "PBEsol": 3.77, "RPBE": 4.41}], "agreement": {"margin": 0.03, "all methods": {"on_each_member's_sign": {"agree": 3, "disagree": 2}, "on_each_pair's_order": {"agree": 9, "disagree": 0, "too_close_to_tell": 1}}, "r²SCAN+rVV10 against r²SCAN": {"on_each_member's_sign": {"agree": 3, "disagree": 1, "too_close_to_tell": 1}, "on_each_pair's_order": {"agree": 9, "disagree": 0, "too_close_to_tell": 1}, "mean_difference": -0.074, "mean_absolute_difference_as_percent_of_the_mean_size": 7.4, "mean_absolute_difference_in_changes_between_members_as_percent_of_their_mean_size": 4.0}, "PBEsol against r²SCAN": {"on_each_member's_sign": {"agree": 4, "disagree": 0, "too_close_to_tell": 1}, "on_each_pair's_order": {"agree": 10, "disagree": 0}, "mean_difference": -0.164, "mean_absolute_difference_as_percent_of_the_mean_size": 16.4, "mean_absolute_difference_in_changes_between_members_as_percent_of_their_mean_size": 9.9}, "RPBE against r²SCAN": {"on_each_member's_sign": {"agree": 4, "disagree": 0, "too_close_to_tell": 1}, "on_each_pair's_order": {"agree": 10, "disagree": 0}, "mean_difference": 0.202, "mean_absolute_difference_as_percent_of_the_mean_size": 21.4, "mean_absolute_difference_in_changes_between_members_as_percent_of_their_mean_size": 15.4}}}, {"quantity": "the static migration barrier in the easiest direction, in eV", "methods_and_checks": [{"for": ["H"], "about": "Calculated in VASP, in an ideal crystal, at r²SCAN's structures, which began from learned potentials' searches. The other methods are single points. A check against measurements of hydrogen in compounds had too few cases for a verdict."}, {"for": ["B", "C"], "about": "Calculated in VASP, in an ideal crystal, at r²SCAN's structures, which began from learned potentials' searches. The other methods are single points. A check against measurements of B, C, N or O in compounds had too few cases for a verdict."}, {"for": ["F", "Cl"], "about": "Calculated in VASP, in an ideal crystal, at r²SCAN's structures, which began from learned potentials' searches. The other methods are single points. We found no sound measurement for this sort of guest and host, so these values are unchecked."}], "members": [{"member": "H", "r²SCAN": 2.89, "r²SCAN+rVV10": 2.94, "PBEsol": 3.2, "RPBE": 2.78}, {"member": "B", "note": "Its own record lists a doubt.", "r²SCAN": 4.73, "r²SCAN+rVV10": 4.79, "PBEsol": 4.91, "RPBE": 4.59}, {"member": "C", "note": "Its own record lists a doubt.", "r²SCAN": 4.25, "r²SCAN+rVV10": 4.31, "PBEsol": 4.41, "RPBE": 4.08}, {"member": "F", "r²SCAN": 2.51, "r²SCAN+rVV10": 2.61, "PBEsol": 2.84, "RPBE": 2.37}, {"member": "Cl", "note": "Its own record lists a doubt.", "r²SCAN": 4.58, "r²SCAN+rVV10": 4.62, "PBEsol": 4.11, "RPBE": 3.99}], "agreement": {"margin": 0.03, "all methods": {"on_each_member's_sign": {"agree": 5, "disagree": 0}, "on_each_pair's_order": {"agree": 9, "disagree": 1}}, "r²SCAN+rVV10 against r²SCAN": {"on_each_member's_sign": {"agree": 5, "disagree": 0}, "on_each_pair's_order": {"agree": 10, "disagree": 0}, "mean_difference": 0.062, "mean_absolute_difference_as_percent_of_the_mean_size": 1.6, "mean_absolute_difference_in_changes_between_members_as_percent_of_their_mean_size": 2.1}, "PBEsol against r²SCAN": {"on_each_member's_sign": {"agree": 5, "disagree": 0}, "on_each_pair's_order": {"agree": 9, "disagree": 1}, "mean_difference": 0.102, "mean_absolute_difference_as_percent_of_the_mean_size": 7.6, "mean_absolute_difference_in_changes_between_members_as_percent_of_their_mean_size": 28.5}, "RPBE against r²SCAN": {"on_each_member's_sign": {"agree": 5, "disagree": 0}, "on_each_pair's_order": {"agree": 9, "disagree": 1}, "mean_difference": -0.23, "mean_absolute_difference_as_percent_of_the_mean_size": 6.1, "mean_absolute_difference_in_changes_between_members_as_percent_of_their_mean_size": 16.2}}}, {"quantity": "log₁₀ of a lone interstitial's diffusivity in m²/s, in the fastest direction at 400 °C, by transition-state theory with the guest's own vibrations", "methods_and_checks": [{"for": ["H"], "about": "Calculated in VASP, in an ideal crystal, at r²SCAN's structures, which began from learned potentials' searches. The other methods are single points. A check against measurements of hydrogen in compounds had too few cases for a verdict."}, {"for": ["B", "C"], "about": "Calculated in VASP, in an ideal crystal, at r²SCAN's structures, which began from learned potentials' searches. The other methods are single points. A check against measurements of B, C, N or O in compounds had too few cases for a verdict."}, {"for": ["F", "Cl"], "about": "Calculated in VASP, in an ideal crystal, at r²SCAN's structures, which began from learned potentials' searches. The other methods are single points. We found no sound measurement for this sort of guest and host, so these values are unchecked."}], "members": [{"member": "H", "r²SCAN": -27.7, "r²SCAN+rVV10": -28.1, "PBEsol": -30.0, "RPBE": -26.9}, {"member": "B", "note": "Its own record lists a doubt.", "r²SCAN": -40.3, "r²SCAN+rVV10": -40.7, "PBEsol": -41.6, "RPBE": -39.3}, {"member": "C", "note": "Its own record lists a doubt.", "r²SCAN": -37.0, "r²SCAN+rVV10": -37.4, "PBEsol": -38.2, "RPBE": -35.7}, {"member": "F", "r²SCAN": -25.3, "r²SCAN+rVV10": -26.0, "PBEsol": -27.5, "RPBE": -24.1}, {"member": "Cl", "note": "Its own record lists a doubt.", "r²SCAN": -39.9, "r²SCAN+rVV10": -40.1, "PBEsol": -36.3, "RPBE": -35.4}], "agreement": {"margin": 0.3, "all methods": {"on_each_member's_sign": {"agree": 5, "disagree": 0}, "on_each_pair's_order": {"agree": 9, "disagree": 1}}, "r²SCAN+rVV10 against r²SCAN": {"on_each_member's_sign": {"agree": 5, "disagree": 0}, "on_each_pair's_order": {"agree": 10, "disagree": 0}, "mean_difference": -0.42, "mean_absolute_difference_as_percent_of_the_mean_size": 1.2, "mean_absolute_difference_in_changes_between_members_as_percent_of_their_mean_size": 2.4}, "PBEsol against r²SCAN": {"on_each_member's_sign": {"agree": 5, "disagree": 0}, "on_each_pair's_order": {"agree": 9, "disagree": 1}, "mean_difference": -0.68, "mean_absolute_difference_as_percent_of_the_mean_size": 6.2, "mean_absolute_difference_in_changes_between_members_as_percent_of_their_mean_size": 30.3}, "RPBE against r²SCAN": {"on_each_member's_sign": {"agree": 5, "disagree": 0}, "on_each_pair's_order": {"agree": 9, "disagree": 0, "too_close_to_tell": 1}, "mean_difference": 1.76, "mean_absolute_difference_as_percent_of_the_mean_size": 5.2, "mean_absolute_difference_in_changes_between_members_as_percent_of_their_mean_size": 18.2}}}]}